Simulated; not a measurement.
{"formula": "Li5IrO6", "space_group": "C2/m", "property": "plasma frequency and Fermi velocity", "method": {"name": "r²SCAN", "program": "The DFT code and BoltzTraP2 26.3.1", "known_error": "In our tests on 28 metals, its plasma frequencies missed the measured ones by 13% in the median and were mostly too high, most of all in the magnets Fe and FeSn, at 1.7 and 2.6 times the measured."}, "notes": ["BoltzTraP2 interpolated the bands from 4578 irreducible k-points. The sums over the Fermi surface are at 300 K, without spin–orbit coupling. The plasma frequency is Drude's, unscreened. All electrons are taken to have one mean free path λ, which isn't calculated. Correlations that make electrons heavier are left out.", "These are the figures of the magnetic order that is given, and can change much with that order.", "The remaining notes are on the crystal's structure and ground state.", "Without a U, r²SCAN can turn an insulating oxide or halide with moments into a metal.", "The magnetic orders were compared without spin–orbit coupling, which is strong on Ir, and can change which is lowest.", "r²SCAN can give a metal moments that are too large, or that the real one lacks, and can choose the wrong order."], "structure": {"cell": {"a": 5.027, "b": 8.701, "c": 4.977, "beta": 109.99}, "sites": [["Li", "2a", 0, 0, 0], ["Li", "4g", 0, 0.3212, 0], ["Li", "4h", 0, 0.1678, 0.5], ["Ir", "2d", 0, 0.5, 0.5], ["O", "4i", 0.2709, 0, 0.732], ["O", "8j", 0.234, 0.345, 0.7373]], "relaxed_in": "r²SCAN", "starting_structure": "a calculated one from the Alexandria database"}, "values": {"plasma_frequency_eV": 1.37, "rms_fermi_velocity_1e5_m_per_s": 1.43, "resistivity_times_mean_free_path_1e-16_ohm_m2": 39.3, "lowest_plasma_frequency_eV": 1.07, "highest_plasma_frequency_eV": 1.73, "resistivity_times_mean_free_path_along_best_axis_1e-16_ohm_m2": 27.2, "resistivity_times_mean_free_path_along_worst_axis_1e-16_ohm_m2": 62.7, "spin_polarisation_of_current_percent": 100}, "ground_state": {"method": "r²SCAN", "program": "dft", "energy_above_hull_meV_per_atom": 0, "magnetic_order": "ferromagnetic"}, "notes_on_the_results": {"notes": ["The plasma frequency is 1.73 eV at 10° from c, 1.22 along b and 1.07 at 10° from the normal to the bc plane, with a root mean square of 1.37.", "The resistivity times λ is 27.2 × 10⁻¹⁶ Ω m² at 6° from c, 42.3 along b and 62.7 at 6° from the normal to the bc plane, with a harmonic mean of 39.3.", "The mean plasma frequency is 1.37 eV for the majority spin and 0.00 eV for the minority spin, which add in squares. In these sums the two spins have 0.30 and 0.00 states per eV and atom. With one relaxation time, the current's spin polarisation is 100%, in favour of the majority spin."]}, "run_times": {"this_property": ["r²SCAN single point with band energies, 11 runs (12 atoms, 1,280 k-points, spin-polarised): from 13 s (bands at 320 k-points) to 44 s (bands at 1,145 k-points) on 16 vCPUs, summing to 5.4 min.", "BoltzTraP2, band interpolation and Boltzmann transport, 3 runs (12 atoms, 4 bands): from 4 s (230 irreducible k-points) to 12 s (1,630 irreducible k-points) on 4 vCPUs (Intel Xeon), summing to 20 s.", "BoltzTraP2, band interpolation and Boltzmann transport (12 atoms, 4 bands, 4,578 irreducible k-points): 52 s on 32 vCPUs (Intel Xeon).", "Together these used 1.9 vCPU-hours."]}}